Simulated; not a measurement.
{"formula": "Co2Pt", "space_group": "C2/m", "property": "magnetic moments under pressure", "method": {"name": "r²SCAN, from cells of slightly less and more volume with the shape and atoms relaxed, at 0 K", "program": "dft", "known_error": "In our tests of r²SCAN on three strongly magnetic metals, the net moment's fall with pressure was within 12% of the measured one in two of them, but three times too small in YFe₂, and in 29 crystals whose d ln m/d ln V was 1 or more, another meta-GGA found no magnetic order in half, and typically differed by a factor of two in the rest."}, "notes": ["The values leave out spin–orbit coupling.", "The remaining notes are on the crystal's structure and ground state.", "r²SCAN puts the magnetic metals Cr, Fe and Co too low in energy beside many of their compounds, so one that has been made can seem unstable, most of all where that element is among its competing phases.", "r²SCAN can give a metal moments that are too large, or that the real one lacks, and can choose the wrong order."], "caution": "Some of these results are doubtful; see the notes after them.", "values": {"log_moment_slope_with_log_volume": null, "hydrostatic_bulk_modulus_GPa": null}, "structure": {"cell": {"a": 8.197, "b": 3.702, "c": 5.22, "beta": 107.31}, "sites": [["Co", "2a", 0, 0, 0], ["Co", "2c", 0, 0, 0.5], ["Co", "4i", 0.3314, 0, 0.1619], ["Pt", "4i", 0.3398, 0, 0.6778]], "relaxed_in": "r²SCAN", "starting_structure": "a calculated one from the Alexandria database"}, "ground_state": {"method": "r²SCAN", "program": "dft", "energy_above_hull_meV_per_atom": 47, "magnetic_order": "ferromagnetic"}, "notes_on_the_results": {"notes": ["Under pressure the energy jumps in a strained cell, as it does where the electrons end in another state, so the numbers that follow may be far off, and don't count as results. With 2% less and more volume (steps of 0.02 in ln V), and the shape and atoms relaxed, in the same magnetic order, the pressure changes by +4.48 and −3.30 GPa, which is a bulk modulus of 195 GPa. Each 1% of volume changes a by 0.13%, b by 0.50% and c by 0.29%, and the angles too. The integral of the spin density's size, which is 1.64 μB per atom, changes by −0.64% when squeezed and by +0.72% when stretched, so d ln m/d ln V is 0.34. The net moment changes by −0.034 and +0.059 μB per formula unit.", "Its elastic constants didn't settle whether the structure is mechanically stable, and these results are for it with its symmetry kept.", "The remaining notes are on the crystal's structure and ground state.", "Another structure of this formula, one from Alexandria in space group Pnma, lies 6 meV per atom below the crystal."]}, "run_times": {"this_property": ["r²SCAN relaxation in a fixed cell, 9 runs (6 atoms, 1,280 k-points, spin-polarised): from 35 s (2 steps) to 58 s (4 steps) on 16 vCPUs (AMD EPYC), summing to 7.3 min."]}}